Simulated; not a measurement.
{"formula": "C11H11NO5", "space_group": "P-1", "property": "spin–orbit splittings at the band edges", "method": {"name": "r²SCAN with spin–orbit coupling", "program": "dft", "known_error": "In our tests on 11 semiconductors with no atom heavier than tellurium, r²SCAN's split-off energies were typically 5% under the measured ones (in Carrier and Wei, arXiv:cond-mat/0403409), while its gaps are usually too narrow, and its spin splittings have had only one test against measurement (Sakano et al., arXiv:1205.3005)."}, "notes": ["The bands, and so the gap, were made self-consistent with spin–orbit coupling, with no atom moved.", "The crystal has an inversion, which with time reversal keeps every level twofold, so no band's spins are split.", "Coordinates of k are in the reciprocal axes of the conventional cell.", "The remaining notes are on the crystal's structure and ground state.", "In a crystal of molecules, the gap in r²SCAN+rVV10 was typically 35 to 45% narrower than by G₀W₀ in our tests."], "values": {"r²SCAN_gap_without_the_coupling_eV": 2.87, "r²SCAN_gap_with_the_coupling_eV": 2.87, "valence_top_at": "zone-boundary point k = (0.5, 0, 0)", "conduction_bottom_at": "zone-boundary point k = (−0.5, 0.5, 0.5)", "valence_spin_splitting_meV": 0, "valence_spin_splitting_coefficient_α_eV_Å": 0, "conduction_spin_splitting_meV": 0, "conduction_spin_splitting_coefficient_α_eV_Å": 0}, "structure": {"cell": {"a": 6.53, "b": 8.538, "c": 9.82, "alpha": 97.98, "beta": 96.06, "gamma": 111.16}, "sites": [["C", "2i", 0.0442, 0.3573, 0.0601], ["C", "2i", 0.0917, 0.955, 0.2396], ["C", "2i", 0.1077, 0.0403, 0.7996], ["C", "2i", 0.1301, 0.9007, 0.8664], ["C", "2i", 0.2142, 0.3743, 0.482], ["C", "2i", 0.2315, 0.2556, 0.5606], ["C", "2i", 0.275, 0.5428, 0.5496], ["C", "2i", 0.3083, 0.3039, 0.7044], ["C", "2i", 0.3316, 0.1726, 0.7857], ["C", "2i", 0.3508, 0.594, 0.6922], ["C", "2i", 0.3661, 0.4735, 0.7694], ["H", "2i", 0.0519, 0.5847, 0.8821], ["H", "2i", 0.0374, 0.6908, 0.0484], ["H", "2i", 0.1116, 0.8545, 0.2893], ["H", "2i", 0.1596, 0.3392, 0.3702], ["H", "2i", 0.2135, 0.4483, 0.068], ["H", "2i", 0.1891, 0.1241, 0.5095], ["H", "2i", 0.2416, 0.0532, 0.222], ["H", "2i", 0.396, 0.7258, 0.7416], ["H", "2i", 0.4192, 0.1037, 0.7282], ["H", "2i", 0.426, 0.5128, 0.8805], ["H", "2i", 0.4885, 0.8219, 0.0397], ["O", "2i", 0.0628, 0.2185, 0.1219], ["O", "2i", 0.199, 0.6244, 0.3421], ["O", "2i", 0.3107, 0.8951, 0.9053], ["O", "2i", 0.324, 0.8199, 0.5295], ["O", "2i", 0.4597, 0.2574, 0.9195], ["N", "2i", 0.2652, 0.671, 0.4685]], "relaxed_in": "r²SCAN+rVV10", "starting_structure": "a measured one from the Crystallography Open Database"}, "ground_state": {"method": "r²SCAN+rVV10", "program": "dft", "energy_above_hull_meV_per_atom": 356, "magnetic_order": "none"}, "notes_on_the_results": {"notes": ["Without the coupling, neither edge is a threefold level that lies clear of the other bands, so no split-off energy is given.", "The remaining notes are on the crystal's structure and ground state.", "Its volume ends 10% smaller and its cell's c ends 6% shorter than in the measured structure from which it began. The calculation leaves out thermal and zero-point expansion."]}, "run_times": {"this_property": ["r²SCAN single point, 2 runs (56 atoms): 8 s (24 k-points) and 17 s (80 k-points) on 16 vCPUs (AMD EPYC).", "r²SCAN single point with band energies, 2 runs (56 atoms, 24 k-points): 14 s (bands at 60 k-points) and 22 s (bands at 92 k-points) on 16 vCPUs (AMD EPYC).", "r²SCAN+SOC single point with band energies (56 atoms, 24 k-points, with a search for the band edges over many further k-points): 27 s on 16 vCPUs (AMD EPYC).", "Together these used 23 vCPU-minutes."]}}